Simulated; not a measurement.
{"formula": "Ag2Co2F7", "space_group": "I4_1/amd", "property": "magnetic ground state among collinear orders", "method": {"name": "r²SCAN+U (U = 2.3 eV on Co)", "program": "dft", "known_error": "On oxides and halides with a U in our tests, it told rightly whether a magnet has a net moment or is an antiferromagnet in 158 of 184, missed measured ordered moments by 0.3 μB on average, and gave an order to 10 of 11 that really have none. Its competing phases and elements may have used any of our builds. Put on one zero, their energies agreed within 0.13 meV per atom in nine of ten, but about one magnetic run in fifty ended in another state."}, "notes": ["The moments are spins alone, and a site's is that within a sphere whose radius is about 0.4 of its atom's shortest bond.", "A label such as F2 counts that element's sites, in the structure's order.", "With a U, an order of the d orbitals can distort a crystal far more than it really does."], "caution": "Some of these results are doubtful; see the notes after them.", "values": {"magnetic_order": "antiferromagnetic", "kind_of_order_is_decided_in_this_method": true, "net_moment_μB_per_formula_unit": 0.0, "site_moments_μB": {"Ag": [0.15, -0.15], "Co": [2.8, -2.8], "F2": [0.11, -0.11]}, "list_of_orders": [{"order": "the ground state's order (spins opposed in all of the Co–Co pairs at 3.68 Å and none at 3.71 Å)", "energy_meV_per_magnetic_atom": -8.0}, {"order": "parallel spins", "energy_meV_per_magnetic_atom": 0}, {"order": "spins opposed in 3/4 of the Co–Co pairs at 3.68 Å and half at 3.71 Å", "energy_meV_per_magnetic_atom": 0.2}, {"order": "spins opposed in half of the Co–Co pairs at 3.68 Å and half at 3.71 Å", "energy_meV_per_magnetic_atom": 1.3}]}, "structure": {"origin_choice": 2, "cell": {"a": 7.412, "c": 10.355}, "sites": [["Ag", "8c", 0, 0, 0], ["Co", "8d", 0, 0, 0.5], ["F", "4a", 0, 0.75, 0.125], ["F", "8e", 0, 0.25, 0.1795], ["F", "16g", 0.3009, 0.5509, 0.875]], "relaxed_in": "r²SCAN+U (U = 2.3 eV on Co)", "starting_structure": "a guess, made by putting other elements into another crystal's structure, and relaxing or resizing it with learned potentials"}, "ground_state": {"method": "r²SCAN+U", "program": "dft", "energy_above_hull_meV_per_atom": 0}, "notes_on_the_results": {"notes": ["By their coarse meshes of k-points, the list's energies can be several meV off.", "The crystal's relaxation began in space group Fd-3m with 22 atoms in the primitive cell, and didn't keep that symmetry.", "Spins are opposed in all of the Co–Co pairs at 3.68 Å and in none at 3.71 Å. The spins form alternating (001) layers, 2.6 Å apart. In the usual cubic axes of the undistorted crystal, they are (100) layers.", "This is the lowest state found from 40 collinear starts. The list's distances and energies, per Co, are from rougher runs with fewer k-points, on the structure relaxed from parallel spins. With the full k-points, and relaxed only where that promised a gain, this state lies 8.0 meV per Co below parallel spins. Relaxing this order promised next to no gain, so its structure is the one to which the parallel start relaxed. The list leaves out further states, from +4.3 up.", "The electrons with a U may settle in several states, and this is the lowest that a search found in this cell. The orbitals with a U have less symmetry than the starting structure, and the atoms were free to follow. A run that starts from free atoms' orbitals, with high parallel spins, ends instead in an insulator. That lies 67 meV per atom above the lowest state that a search of the orbitals finds, with both on a starting guess that a learned potential had relaxed and DFT hadn't.", "The ground state's Fermi level lies about 0.3 eV below a gap of about 2.2 eV, with 2 holes between them for every 22 atoms.", "The crystal comes out as a metal with its U, which suits insulators: a U favours moments, and an order of charges or orbitals that would open a gap can be missed."]}}